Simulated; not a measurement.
{"series": "Core levels after a step on hydroxylated monoclinic ZrO₂(001), with 7.5 bridging OH per nm²: ZrL₄ binds at O–H and loses L as HL", "what_changes": "the ligand L", "about": "These values are gathered from the members' own records, and the series may have further members that aren't given here. A pair of members is compared in the methods that have both. The methods disagree on it if two put it in opposite orders, each by more than any stated margin, and it's otherwise too close to tell if one is within that margin. Signs are counted likewise. A percentage is null where the mean size is within the margin. Agreement between methods doesn't show that they're right.", "quantities": [{"quantity": "Zr 3d5/2 binding energy from the clean face's vacuum level, in eV", "methods_and_checks": ["Plane-wave PAW DFT in VASP 6.6.1, as the difference of total energies with and without a core hole, corrected on a surface for the hole's periodic images. Each functional takes the same structure, which r²SCAN+rVV10 in our DFT code relaxed, mostly from a learned potential's proposal. Each element's binding energies are tied to one measured line, so the functionals' agreement on their size shows little, and it's their changes between members that test them. The runs have a frozen core, and on our test molecules r²SCAN's 2p shifts of Al, Si, P and S were on average 6 to 7% larger than all-electron PySCF's, by up to 0.6 eV, and some metals' were off by as large a share or more. A small shift whose initial- and final-state parts nearly cancel can be off by a larger one. A member with unlike atoms of an element gives the sort that its note names. Unless the quantity names an element, that atom can be of another element from one member to the next, as the one that binds comes first. Outside metals each face has its own zero, its vacuum level, so a change of binding energy between faces includes that of their potentials, and spectra wouldn't show it as it stands. Members can differ in their site and coverage, and their own records have the known errors."], "members": [{"member": "NEtMe", "note": "3d5/2 of Zr in C9H24N3Zr, bonded to 3 N, and to 3 O of the surface; its sort is unchecked against measurements", "r²SCAN": 185.68, "HSE06": 185.7, "PBEsol": 185.33}, {"member": "NMe₂", "note": "3d5/2 of Zr in C6H18N3Zr, bonded to 3 N, and to 3 O of the surface; its own record has a doubt; its sort is unchecked against measurements", "r²SCAN": 185.64, "HSE06": 185.65, "PBEsol": 185.3}], "agreement": {"margin": 0.1, "all methods": {"on_each_member's_sign": {"agree": 2, "disagree": 0}, "on_each_pair's_order": {"agree": 0, "disagree": 0, "too_close_to_tell": 1}}, "HSE06 against r²SCAN": {"on_each_member's_sign": {"agree": 2, "disagree": 0}, "on_each_pair's_order": {"agree": 0, "disagree": 0, "too_close_to_tell": 1}, "mean_difference": 0.015, "mean_absolute_difference_as_percent_of_the_mean_size": 0.0, "mean_absolute_difference_in_changes_between_members_as_percent_of_their_mean_size": null}, "PBEsol against r²SCAN": {"on_each_member's_sign": {"agree": 2, "disagree": 0}, "on_each_pair's_order": {"agree": 0, "disagree": 0, "too_close_to_tell": 1}, "mean_difference": -0.345, "mean_absolute_difference_as_percent_of_the_mean_size": 0.2, "mean_absolute_difference_in_changes_between_members_as_percent_of_their_mean_size": null}}}, {"quantity": "N 1s binding energy from the clean face's vacuum level, in eV", "methods_and_checks": ["Plane-wave PAW DFT in VASP 6.6.1, as the difference of total energies with and without a core hole, corrected on a surface for the hole's periodic images. Each functional takes the same structure, which r²SCAN+rVV10 in our DFT code relaxed, mostly from a learned potential's proposal. Each element's binding energies are tied to one measured line, so the functionals' agreement on their size shows little, and it's their changes between members that test them. The runs have a frozen core, and on our test molecules r²SCAN's 2p shifts of Al, Si, P and S were on average 6 to 7% larger than all-electron PySCF's, by up to 0.6 eV, and some metals' were off by as large a share or more. A small shift whose initial- and final-state parts nearly cancel can be off by a larger one. A member with unlike atoms of an element gives the sort that its note names. Unless the quantity names an element, that atom can be of another element from one member to the next, as the one that binds comes first. Outside metals each face has its own zero, its vacuum level, so a change of binding energy between faces includes that of their potentials, and spectra wouldn't show it as it stands. Members can differ in their site and coverage, and their own records have the known errors."], "members": [{"member": "NEtMe", "note": "1s of N in C9H24N3Zr, bonded to 2 C and Zr, and to Zr of the surface; its sort is unchecked against measurements", "r²SCAN": 402.57, "HSE06": 402.67, "PBEsol": 402.72}, {"member": "NMe₂", "note": "1s of N in C6H18N3Zr, bonded to 2 C and Zr, and to Zr of the surface; its own record has a doubt; its sort is unchecked against measurements", "r²SCAN": 402.81, "HSE06": 402.91, "PBEsol": 402.95}], "agreement": {"margin": 0.1, "all methods": {"on_each_member's_sign": {"agree": 2, "disagree": 0}, "on_each_pair's_order": {"agree": 1, "disagree": 0}}, "HSE06 against r²SCAN": {"on_each_member's_sign": {"agree": 2, "disagree": 0}, "on_each_pair's_order": {"agree": 1, "disagree": 0}, "mean_difference": 0.1, "mean_absolute_difference_as_percent_of_the_mean_size": 0.0, "mean_absolute_difference_in_changes_between_members_as_percent_of_their_mean_size": 0.0}, "PBEsol against r²SCAN": {"on_each_member's_sign": {"agree": 2, "disagree": 0}, "on_each_pair's_order": {"agree": 1, "disagree": 0}, "mean_difference": 0.145, "mean_absolute_difference_as_percent_of_the_mean_size": 0.0, "mean_absolute_difference_in_changes_between_members_as_percent_of_their_mean_size": 4.2}}}, {"quantity": "C 1s binding energy from the clean face's vacuum level, in eV", "methods_and_checks": ["Plane-wave PAW DFT in VASP 6.6.1, as the difference of total energies with and without a core hole, corrected on a surface for the hole's periodic images. Each functional takes the same structure, which r²SCAN+rVV10 in our DFT code relaxed, mostly from a learned potential's proposal. Each element's binding energies are tied to one measured line, so the functionals' agreement on their size shows little, and it's their changes between members that test them. The runs have a frozen core, and on our test molecules r²SCAN's 2p shifts of Al, Si, P and S were on average 6 to 7% larger than all-electron PySCF's, by up to 0.6 eV, and some metals' were off by as large a share or more. A small shift whose initial- and final-state parts nearly cancel can be off by a larger one. A member with unlike atoms of an element gives the sort that its note names. Unless the quantity names an element, that atom can be of another element from one member to the next, as the one that binds comes first. Outside metals each face has its own zero, its vacuum level, so a change of binding energy between faces includes that of their potentials, and spectra wouldn't show it as it stands. Members can differ in their site and coverage, and their own records have the known errors."], "members": [{"member": "NEtMe", "note": "1s of C in C9H24N3Zr, bonded to 2 H, N and C; its sort is unchecked against measurements", "r²SCAN": 290.44, "HSE06": 290.5, "PBEsol": 290.42}, {"member": "NMe₂", "note": "1s of C in C6H18N3Zr, bonded to 3 H and N; its own record has a doubt; its sort is unchecked against measurements", "r²SCAN": 290.43, "HSE06": 290.48, "PBEsol": 290.38}], "agreement": {"margin": 0.1, "all methods": {"on_each_member's_sign": {"agree": 2, "disagree": 0}, "on_each_pair's_order": {"agree": 0, "disagree": 0, "too_close_to_tell": 1}}, "HSE06 against r²SCAN": {"on_each_member's_sign": {"agree": 2, "disagree": 0}, "on_each_pair's_order": {"agree": 0, "disagree": 0, "too_close_to_tell": 1}, "mean_difference": 0.055, "mean_absolute_difference_as_percent_of_the_mean_size": 0.0, "mean_absolute_difference_in_changes_between_members_as_percent_of_their_mean_size": null}, "PBEsol against r²SCAN": {"on_each_member's_sign": {"agree": 2, "disagree": 0}, "on_each_pair's_order": {"agree": 0, "disagree": 0, "too_close_to_tell": 1}, "mean_difference": -0.035, "mean_absolute_difference_as_percent_of_the_mean_size": 0.0, "mean_absolute_difference_in_changes_between_members_as_percent_of_their_mean_size": null}}}, {"quantity": "shift from the substrate's own line, of a surface atom that the species has changed, in eV", "methods_and_checks": ["Plane-wave PAW DFT in VASP 6.6.1, as the difference of total energies with and without a core hole, corrected on a surface for the hole's periodic images. Each functional takes the same structure, which r²SCAN+rVV10 in our DFT code relaxed, mostly from a learned potential's proposal. Each element's binding energies are tied to one measured line, so the functionals' agreement on their size shows little, and it's their changes between members that test them. The runs have a frozen core, and on our test molecules r²SCAN's 2p shifts of Al, Si, P and S were on average 6 to 7% larger than all-electron PySCF's, by up to 0.6 eV, and some metals' were off by as large a share or more. A small shift whose initial- and final-state parts nearly cancel can be off by a larger one. A member with unlike atoms of an element gives the sort that its note names. Unless the quantity names an element, that atom can be of another element from one member to the next, as the one that binds comes first. Outside metals each face has its own zero, its vacuum level, so a change of binding energy between faces includes that of their potentials, and spectra wouldn't show it as it stands. Members can differ in their site and coverage, and their own records have the known errors."], "members": [{"member": "NEtMe", "note": "1s of surface O bonded to 2 Zr, and to Zr of the species; its sort is unchecked against measurements", "r²SCAN": -0.37, "HSE06": -0.38, "PBEsol": -0.36}, {"member": "NMe₂", "note": "1s of surface O bonded to 2 Zr, and to Zr of the species; its own record has a doubt; its sort is unchecked against measurements", "r²SCAN": -0.43, "HSE06": -0.43, "PBEsol": -0.42}], "agreement": {"margin": 0.1, "all methods": {"on_each_member's_sign": {"agree": 2, "disagree": 0}, "on_each_pair's_order": {"agree": 0, "disagree": 0, "too_close_to_tell": 1}}, "HSE06 against r²SCAN": {"on_each_member's_sign": {"agree": 2, "disagree": 0}, "on_each_pair's_order": {"agree": 0, "disagree": 0, "too_close_to_tell": 1}, "mean_difference": -0.005, "mean_absolute_difference_as_percent_of_the_mean_size": 1.3, "mean_absolute_difference_in_changes_between_members_as_percent_of_their_mean_size": null}, "PBEsol against r²SCAN": {"on_each_member's_sign": {"agree": 2, "disagree": 0}, "on_each_pair's_order": {"agree": 0, "disagree": 0, "too_close_to_tell": 1}, "mean_difference": 0.01, "mean_absolute_difference_as_percent_of_the_mean_size": 2.5, "mean_absolute_difference_in_changes_between_members_as_percent_of_their_mean_size": null}}}]}